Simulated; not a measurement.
{"formula": "RbSc(SeO3)2", "space_group": "P6_3mc", "property": "orbital make-up of the electronic states", "method": {"name": "r²SCAN, with Löwdin's projections of the states", "program": "our DFT code", "known_error": "In our tests on 61 crystals, our DFT code and VASP agreed within 0.05 eV on a centre and 1 point on a share nine times in ten, but another choice of orbitals often changes a share by 10 to 60% of itself, and typically moves a centre by 0.1 eV, or by 0.3 for an early metal's d and 0.7 for a metal's p."}, "notes": ["Our DFT code projects the states on free atoms' orbitals, made orthogonal by Löwdin's method, and our own script averages over energy, so counts and shares are approximate.", "A shell's centre is the mean energy of the middle 80% of its filled states, over all its element's atoms, and its marks are the means around their 10% and 90% points. Its count includes its share of the bonds, so a formally empty shell has one too.", "What a shell has below the lowest energy that is counted, as in the 2s bands of N, O and F, is left out, so its count can be short.", "Energies are from the valence-band top, and states are counted down to −12 eV, or −17 for Rb 4p. A shell may have gaps between its marks, so its centre is a mean and needn't be a level. Weight in a distant band can pull a mark far out, and the centre too.", "The shares of the highest filled and the lowest empty state are means over any states that are degenerate with them. Those within 0.3 eV can differ, since a flatter band nearby can outweigh that state.", "The rest of the states lies in shells that aren't named, such as most elements' outer s, or in no orbital, as between the atoms. Most metals' empty p shells aren't projected on, so their neighbours' counts and shares take in part of that weight.", "The d shell of Sc is wide enough to take in part of the neighbours' states, so its weight in the filled states can be too high.", "These states are calculated without spin–orbit coupling, which would split Rb 4p and Se 4p.", "The remaining notes are on the crystal's structure and ground state.", "The gap in r²SCAN is typically 20 to 30% too narrow, by our tests."], "values": {"filled_shells": {"Rb 4p": {"electrons_per_atom": 6.0, "centre_eV": -8.55, "lower_mark_eV": -8.6, "upper_mark_eV": -8.5}, "Sc 3d": {"electrons_per_atom": 1.2, "centre_eV": -3.09, "lower_mark_eV": -6.9, "upper_mark_eV": -1.0}, "Se 4p": {"electrons_per_atom": 2.1, "centre_eV": -4.61, "lower_mark_eV": -5.9, "upper_mark_eV": -0.9}, "O 2p": {"electrons_per_atom": 4.9, "centre_eV": -2.36, "lower_mark_eV": -5.8, "upper_mark_eV": -0.5}}, "shares_within_0.3_eV_of_the_valence_band_top_percent": {"O 2p": 72, "Se 4p": 12, "Sc 3d": 1, "the rest": 14}, "shares_within_0.3_eV_of_the_conduction_band_bottom_percent": {"Sc 3d": 64, "Se 4p": 17, "O 2p": 7, "the rest": 11}, "shares_of_the_highest_filled_state_percent": {"O 2p": 72, "Se 4p": 12, "the rest": 16}, "shares_of_the_lowest_empty_state_percent": {"Sc 3d": 73, "Se 4p": 8, "O 2p": 7, "the rest": 12}}, "structure": {"cell": {"a": 5.622, "c": 12.263}, "sites": [["Rb", "2b", "1/3", "2/3", 0], ["Sc", "2b", "1/3", "2/3", 0.3092], ["Se", "2a", 0, 0, 0.3441], ["Se", "2b", "1/3", "2/3", 0.6527], ["O", "6c", 0.1559, 0.8441, 0.4084], ["O", "6c", 0.4904, 0.5096, 0.7119]], "relaxed_in": "r²SCAN", "starting_structure": "a measured one from the Crystallography Open Database"}, "ground_state": {"method": "r²SCAN", "program": "our DFT code", "energy_above_hull_meV_per_atom": 0, "magnetic_order": "none"}, "notes_on_the_results": {"notes": ["The highest energy at which Rb 4p holds most of the states is −8.41 eV, and the next band begins 2.70 eV above that."]}, "run_times": {"this_property": ["Our DFT code, r²SCAN single point with density of states (20 atoms, 75 k-points, 720-point k-mesh for the density of states): 33 s on 16 vCPUs (AMD EPYC)."]}}